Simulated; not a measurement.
{"formula": "C3H6P2O3", "space_group": "Pmn2_1", "property": "effective masses", "method": {"name": "r²SCAN+rVV10 without spin–orbit coupling or phonons, as the bare bands' conductivity masses, averaged over each edge's carriers at 300 K", "program": "The DFT code and BoltzTraP2 26.3.1"}, "notes": ["A carrier's mass is the harmonic mean over directions.", "The distance to the next band is the least at one k-point, among the states within 0.1 eV of the edge.", "Coordinates of k are in the reciprocal axes of the conventional cell.", "The remaining notes are on the crystal's structure and ground state.", "In a crystal of molecules, the gap in r²SCAN+rVV10 was typically 35 to 45% narrower than by G₀W₀ in our tests."], "caution": "Some of these results are doubtful; see the notes after them.", "values": {"electron_mass_mₑ": 2.6, "electron_masses_by_direction_mₑ": {"along c": 2.1, "along a": 2.9, "along b": 3.1}, "electron_density_of_states_mass_mₑ": 5.9, "effective_density_of_conduction_states_at_300_K_per_cm3": 3.6e+20, "conduction_bottom_at": "near k = (0.33, 0.5, 0)", "distance_to_the_next_conduction_band_eV": 0.0, "hole_mass_mₑ": 7.4, "hole_masses_by_direction_mₑ": {"along c": 3.0, "along b": 25, "along a": 33}, "hole_density_of_states_mass_mₑ": 14, "effective_density_of_valence_states_at_300_K_per_cm3": 1.3e+21, "valence_top_at": "zone-boundary point k = (0.5, 0.5, 0.5)", "distance_to_the_next_valence_band_eV": 0.0}, "structure": {"cell": {"a": 8.258, "b": 5.699, "c": 6.276}, "sites": [["C", "2a", 0, 0.011, 0], ["C", "4b", 0.1682, 0.3865, 0.1708], ["H", "4b", 0.1074, 0.9419, 0.9203], ["H", "4b", 0.1752, 0.5739, 0.2042], ["H", "4b", 0.2176, 0.668, 0.5976], ["P", "2a", 0, 0.0935, 0.423], ["P", "2a", 0, 0.3346, 0.9816], ["O", "2a", 0, 0.9195, 0.217], ["O", "4b", 0.1533, 0.2636, 0.3727]], "relaxed_in": "r²SCAN+rVV10", "starting_structure": "a measured one from the Crystallography Open Database"}, "ground_state": {"method": "r²SCAN+rVV10", "program": "dft", "energy_above_hull_meV_per_atom": 326, "magnetic_order": "none"}, "notes_on_the_results": {"notes": ["Two bands meet at the valence top, to within 5 meV.", "The remaining notes are on the crystal's structure and ground state.", "Its volume ends 5% smaller than in the measured structure from which it began. The calculation leaves out thermal and zero-point expansion."], "on_the_method": {"known_error": "We have no test on crystals of molecules or on bands as narrow as its holes', whose masses depend strongly on the functional, and whose real carriers often hop as small polarons."}}, "run_times": {"this_property": ["r²SCAN+rVV10 single point with band energies, 5 runs (28 atoms, 36 k-points): from 15 s (bands at 45 k-points) to 33 s (bands at 320 k-points) on 16 vCPUs, summing to 1.9 min.", "r²SCAN+rVV10 single point with band energies, 2 runs (28 atoms, 36 k-points): 27 s (bands at 6 k-points) and 28 s (bands at 2 k-points) on 4 vCPUs (Intel Xeon).", "BoltzTraP2, band interpolation and Boltzmann transport (28 atoms, 6 bands, 533 irreducible k-points): 17 s on 4 vCPUs (AMD EPYC).", "Together these used 35 vCPU-minutes."]}}